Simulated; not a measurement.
{"formula": "LiIn", "space_group": "Fd-3m", "property": "relaxed structure and ground state", "method": {"name": "revPBE+D3", "program": "dft", "in_general": "The crystal is relaxed with density functional theory in a plane-wave PAW code, using revPBE+D3, with spin. That is revPBE, a GGA functional, with the D3(BJ) correction for dispersion forces. DFT starts from a learned potential's guess (PET-MAD or PET-OMat) where that lies near the starting structure, and from the starting structure too where the guess goes far. A few collinear magnetic orders are tried wherever a moment survives, and the relaxation keeps the starting symmetry unless such an order lowers it. All this is at 0 K, for perfectly ordered crystals, without zero-point energy, spin–orbit coupling or a Hubbard U."}, "structure": {"origin_choice": 2, "cell": {"a": 6.702}, "sites": [["Li", "8a", 0.125, 0.125, 0.125], ["In", "8b", 0.375, 0.375, 0.375]], "relaxed_in": "revPBE+D3", "starting_structure": "a measured one from the Crystallography Open Database", "before_relaxation": {"space_group": "Fd-3m", "origin_choice": 2, "cell": {"a": 6.786}, "sites": [["Li", "8a", 0.125, 0.125, 0.125], ["In", "8b", 0.375, 0.375, 0.375]]}}, "values": {"volume_Å3_per_atom": 18.81, "density_g_per_cm3": 5.37, "formation_energy_eV_per_atom": -0.318, "band_gap_eV": 0.0, "magnetic_order": "none"}, "measured": ["Measured at an unlisted temperature: a = 6.786 Å (Zeitschrift für Physikalische Chemie, Abteilung B: Chemie der Elementarprozesse, Aufbau der Materie 20, 245, 1933; COD 1539527). Cells that old were often given in kX units, and so may be 0.2% too short. The relaxed volume is 3.7% smaller."], "notes_on_the_results": {"notes": ["Relaxed LiIn: space group Fd-3m, 4 atoms in the primitive cell, 18.81 Å³ per atom, 5.37 g/cm³", "Neighbours: Li has 4 Li at 2.90 Å and 10 In (4 at 2.90 and 6 at 3.35 Å). In has 4 In at 2.90 Å and 10 Li (4 at 2.90 and 6 at 3.35 Å).", "Formation energy: −0.318 eV per atom, from bcc Li (space group Im-3m) and fcc In (space group Fm-3m, not its usual form).", "Magnetism: no moments survive from a start with parallel spins.", "Band gap (revPBE+D3): none, so it is a metal. Its electrons could fill whole bands, but these overlap the next by at least 0.72 eV. The density of states at the Fermi level, averaged over about 0.1 eV, is 0.18 per eV per atom."]}, "run_times": {"this_calculation": ["revPBE+D3 single point, 3 runs (4 atoms): from 1 s (432 k-points, light settings) to 2 s (432 k-points, spin-polarised, light settings) on 4 vCPUs (Intel Xeon), summing to 5 s.", "revPBE+D3 relaxation, 2 runs (4 atoms): 5 s (8×8×8 k-mesh, 5 steps) and 10 s (14×14×14 k-mesh, 4 steps) on 4 vCPUs (Intel Xeon).", "revPBE+D3 single point with band energies (4 atoms, 9×9×9 k-mesh, bands at 108 k-points): 4 s on 4 vCPUs (Intel Xeon).", "s-dftd3, D3 dispersion energies at several volumes (4 atoms): 1 s on 4 vCPUs (AMD EPYC).", "Together these used 1.7 vCPU-minutes."]}}